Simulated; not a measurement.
{"series": "Sharp joins with B2 RuSi(110)", "what_changes": "the other conductor, and with it the match of the lattices", "about": "These values are gathered from the members' own records, and the series may have further members that aren't given here. A pair of members is compared in the methods that have both. The methods disagree on it if two put it in opposite orders, each by more than any stated margin, and it's otherwise too close to tell if one is within that margin. Signs are counted likewise. A percentage is null where the mean size is within the margin. Agreement between methods doesn't show that they're right.", "quantities": [{"quantity": "the specific resistance at 300 K, in fΩ m²", "methods_and_checks": [{"for": ["Cu(111)", "Ir(111)", "Mo(110)", "Rh(111)", "Ru(0001)", "W(110)"], "about": "Landauer transmission at zero bias between perfect leads, by plane-wave DFT, with every method on one structure. The value is 1/G − (1/G₁ + 1/G₂)/2, where G₁ and G₂ are the ballistic conductances of the two leads alone. This method missed its lab check. On sharp joins of 27 pairs of elemental metals, the main method differed from the resistances measured in cold, mostly sputtered multilayers by a factor of 1.8 on average, with 16 too high, and several off by over threefold. A magnet counted by a quarter of the sum of its two spins' resistances. Without the 4 pairs that mix most in those samples the mean factor was 1.6. Where two pairs' measurements differ by over 75%, it ordered them rightly 83% of the time. Through a layer of h-BN it was many orders of magnitude under the one measurement, whose transferred sheet may not have been in clean contact. We found no usable measurement for a conducting liner, a residue or a compound's join."}, {"for": ["Co(0001)"], "about": "Landauer transmission at zero bias between perfect leads, by plane-wave DFT, with every method on one structure. The value is 1/G − (1/G₁ + 1/G₂)/2, where G₁ and G₂ are the ballistic conductances of the two leads alone. In a magnet each spin's resistance is found alone, and the two are combined in parallel. This method missed its lab check. On sharp joins of 27 pairs of elemental metals, the main method differed from the resistances measured in cold, mostly sputtered multilayers by a factor of 1.8 on average, with 16 too high, and several off by over threefold. A magnet counted by a quarter of the sum of its two spins' resistances. Without the 4 pairs that mix most in those samples the mean factor was 1.6. Where two pairs' measurements differ by over 75%, it ordered them rightly 83% of the time. Through a layer of h-BN it was many orders of magnitude under the one measurement, whose transferred sheet may not have been in clean contact. We found no usable measurement for a conducting liner, a residue or a compound's join."}], "members": [{"member": "Cu(111)", "note": "20:9 cells of Cu:RuSi, with their closest rows 14° apart and strains of up to 1.1%.", "r²SCAN": 3.56, "PBEsol": 3.29, "LAK": 3.57}, {"member": "Co(0001)"}, {"member": "Ir(111)", "note": "13:7 cells of Ir:RuSi, with their closest rows 0° apart and strains of up to 1.0%.", "r²SCAN": 3.31, "PBEsol": 3.03, "LAK": 3.39, "PBEsol+SOC": 3.21}, {"member": "Mo(110)", "note": "11:6 cells of Mo:RuSi, with their closest rows 9° apart and strains of up to 1.8%. Other forms, in r²SCAN: 4.44 (0.02 J/m² higher).", "r²SCAN": 3.93, "PBEsol": 3.57, "LAK": 4.1}, {"member": "Rh(111)", "note": "15:8 cells of Rh:RuSi, with their closest rows 0° apart and strains of up to 1.1%.", "r²SCAN": 3.46, "PBEsol": 3.18, "LAK": 3.52}, {"member": "Ru(0001)", "note": "15:8 cells of Ru:RuSi, with their closest rows 0° apart and strains of up to 0.8%.", "r²SCAN": 4.61, "PBEsol": 4.21, "LAK": 4.75}, {"member": "W(110)", "note": "11:6 cells of W:RuSi, with their closest rows 9° apart and strains of up to 2.1%.", "r²SCAN": 4.5, "PBEsol": 4.01, "LAK": 4.87, "PBEsol+SOC": 4.26}]}, {"quantity": "the work of adhesion (the least, where several interfaces were parted), in J/m²", "methods_and_checks": ["Plane-wave DFT, at 0 K, with the other methods as single points. Works of adhesion missed our lab check, on 12 similar pairs, nearly all with Cu. Clean cells at 0 K differed from the measurements, most of which were made hot, by 99% of their size on average (10 too high)."], "members": [{"member": "Cu(111)", "note": "20:9 cells of Cu:RuSi, with their closest rows 14° apart and strains of up to 1.1%.", "r²SCAN": 2.56, "PBEsol": 2.82, "RPBE": 1.94}, {"member": "Co(0001)"}, {"member": "Ir(111)", "note": "13:7 cells of Ir:RuSi, with their closest rows 0° apart and strains of up to 1.0%.", "r²SCAN": 3.87, "PBEsol": 4.2, "RPBE": 3.2}, {"member": "Mo(110)", "note": "11:6 cells of Mo:RuSi, with their closest rows 9° apart and strains of up to 1.8%.", "r²SCAN": 3.88, "PBEsol": 4.17, "RPBE": 3.31}, {"member": "Rh(111)", "note": "15:8 cells of Rh:RuSi, with their closest rows 0° apart and strains of up to 1.1%.", "r²SCAN": 3.88, "PBEsol": 4.24, "RPBE": 3.21}, {"member": "Ru(0001)", "note": "15:8 cells of Ru:RuSi, with their closest rows 0° apart and strains of up to 0.8%.", "r²SCAN": 4.06, "PBEsol": 4.42, "RPBE": 3.4}, {"member": "W(110)", "note": "11:6 cells of W:RuSi, with their closest rows 9° apart and strains of up to 2.1%.", "r²SCAN": 4.06, "PBEsol": 4.33, "RPBE": 3.48}]}]}